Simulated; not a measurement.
{"title": "H₂O breaking the Ge–Ge back bond of (*Ge)₂(*GeH)Ge(SH), with a second H₂O as the proton's relay, on Ge(100)-(2×1), with one SH and one H on each dimer, and every SH on the same side of the row, at site 2", "sort": "cleavage of a back bond", "process": "chemical etching, by neutral molecules or atoms in a vacuum, with no ions, light or solvent", "equation": "(*Ge)₂(*GeH)Ge(SH) + H₂O(g) + H₂O(g) → (*Ge)(*GeH)Ge(OH)(SH) + *GeH + H₂O(g)", "notation": "A star marks an atom that is bound to the rest of the solid, a dot a dangling bond, and (g) one molecule or atom in the gas.", "surface": "Ge(100)-(2×1), with one SH and one H on each dimer, and every SH on the same side of the row.", "molecules": ["H₂O, water"], "series": [{"series": "A molecule breaks one of a surface atom's bonds (the proton's relay: H₂O; the surface: Ge(100)-(2×1), with one SH and one H on each dimer, and every SH on the same side of the row; the site: 2; the bond: to *Ge (a back bond); the atom's end groups: (SH); the atom's bonds to the solid: 3)", "what_changes": "the etchant", "here": "H₂O"}, {"series": "A molecule breaks one of a surface atom's bonds (the etchant: H₂O; the surface: Ge(100)-(2×1), with one SH and one H on each dimer, and every SH on the same side of the row; the site: 2; the bond: to *Ge (a back bond); the atom's end groups: (SH); the atom's bonds to the solid: 3)", "what_changes": "the proton's relay", "here": "H₂O"}, {"series": "A molecule breaks one of a surface atom's bonds (the etchant: H₂O; the proton's relay: H₂O; the surface: Ge(100)-(2×1), with one SH and one H on each dimer, and every SH on the same side of the row; the site: 2; the atom's end groups: (SH); the atom's bonds to the solid: 3; the kind of bond: one to the solid)", "what_changes": "the bond", "here": "to *Ge (a back bond)"}, {"series": "A molecule breaks one of a surface atom's bonds (the etchant: H₂O; the proton's relay: H₂O; the atom's end groups: (SH); the atom's bonds to the solid: 3; the kind of bond: one to the solid)", "what_changes": "the surface and its site, and where an atom has unlike bonds the one that breaks", "here": "Ge(100)-(2×1), with one SH and one H on each dimer, and every SH on the same side of the row; site 2; (*Ge)₂(*GeH)Ge(SH); bond to *Ge (a back bond)"}], "method": {"slab": "The slab was cut from the bulk crystal, with 7 atomic layers and an H-capped back. The lowest 2 layers and their H are held. The best arrangements from annealing with the learned potential PET-MAD-S were at most 0.01 eV lower in DFT. For this record DFT relaxed all but the 32 held atoms of the slab's 84 (Ge₅₆H₂₄S₄), in a periodic cell of 11.31 by 11.31 Å at 90° (1.28 nm²) that is 27.5 Å high.", "dft": "Plane-wave PAW DFT in our DFT code, with a cutoff of 540 eV (around which the plane waves fade out), a 2×2 mesh of k-points shifted from Γ by 0.5 and 0.5 of a step, Gaussian smearing of 0.01 eV and a dipole correction. Each gas is one molecule in a box, at the same cutoff. Structures were converged on r²SCAN+rVV10's own forces, to 0.03 eV/Å unless a doubt says otherwise, by our optimiser, in which a learned potential only chooses the next point. Each energy is then a single point with a search for lower electronic states, magnetic ones included. The values in HSE06-D3(BJ), rev-vdW-DF2, RPBE and ωB97M-V are such single points on r²SCAN+rVV10's structures, and not those methods' own minima or saddles. RPBE has no dispersion term, so can put a state that dispersion binds, as it does a large adsorbed molecule, far too high. VASP 6.6.1 repeated r²SCAN+rVV10's single points, with its own PAW datasets and a cutoff of 600 eV.", "search": "Paths were searched with the potential PET-MAD (PET-MAD-S 1.6, learned from r²SCAN without spin), with D3(BJ) added. From 2 choices of reacting atoms it relaxed 179 poses with the bonds half made, tried to climb from 26 of them to saddles, and drove the bonds from 16 other starts, and found 26 paths, repeats included. 4 of the lowest paths were then tried in DFT. The record gives one that runs downhill from the gas if there is one, and otherwise the lowest, preferring those without side reactions. Each saddle has a negative curvature in DFT, and was followed down on both sides. A lower path, or another reaction altogether, may exist. Any barrier between the gas and the path's start wasn't searched for in DFT. Beside those counts, a second search from 40 new starts, with another learned potential, offered DFT one further path. The path that is given came from it. The lowest product was also sought by a second search, from new starts.", "zero_point_terms": "They are harmonic, from the vibrations of 16 atoms at and around the reacting bonds, with all the others held.", "warnings": "The optimiser's points go through the program's interface for dynamics, which can warn of a trajectory's energy whenever the search jumps to an unrelated structure. A real change of electronic state at a given structure shows against its single point, and is then listed as a doubt."}, "known_errors": ["Where 17 saddles from the same search were set against experiments, mostly for small molecules on silicon and metals, r²SCAN+rVV10's energy from the gas was off by 0.38 eV on average (70% of their mean size), and too low in 16. Against seven measured activation energies of eliminations from silanes, halodisilanes and germanes in the gas, r²SCAN+rVV10 with zero-point terms was off by 0.18 eV on average (8%), and missed our mark on the changes between like reactions (0.28 eV off, or about 100% of their mean size). On those molecules ωB97M-V (7%) and CCSD(T) (5%) met our marks. The highest step of one atom's removal didn't predict the measured activation energies of eight whole etches of Si and SiO₂, and missed our mark. Three of those, all by halogens or their atoms, had a stage for which no path to a stable product was found, and the other five were off by 0.8 eV on average (about 80%).", "In a random 44 steps with a whole barrier, a harder search from another seed moved that by a mean 0.04 eV (3%), and lowered no highest saddle by over 0.05 eV, but in two it found only a barrier 0.3 or 0.5 eV (5 or 48%) higher. Of eight with a partial or stray path, it lowered one by 1.05 eV (75% of those barriers' mean). Of 11 with no barrier, it gave a saddle in one. ", "Energies are electronic ones, extrapolated to no smearing, with no zero-point, thermal or entropy terms and no spin–orbit coupling. They hold for this slab and coverage, and the slab's size wasn't varied for this case."], "reacting_bonds": {"mechanism_searched": "The reacting Ge atom gains OH, and the Ge atom from which it parts gains H. The proton goes by way of a second H₂O, which takes it and gives up one of its own.", "site_and_mechanism": "by a relay", "bonds_to_form": ["Ge49–O85", "O88–H86", "Ge41–H89"], "bonds_to_break": ["O85–H86", "O88–H89", "Ge49–Ge41"]}, "outcome": "One saddle was found on the path.", "values": [{"quantity": "barrier", "definition": "The energy of the saddle less that of the adsorbed complex. The path itself starts 0.23 eV above the latter, and no barrier between those two was calculated.", "eV": {"r²SCAN+rVV10": 2.09, "HSE06-D3(BJ)": 2.27, "rev-vdW-DF2": 1.94, "RPBE": 2.23, "ωB97M-V": 2.41, "r²SCAN+rVV10 in VASP": 2.09}, "agreement": "The slab's 4 methods with dispersion span 0.47 eV, or 22% of r²SCAN+rVV10's value.", "zero_point_term_to_add_eV": {"r²SCAN+rVV10": -0.15}}, {"quantity": "saddle's energy from the gas", "definition": "The energy of the saddle less that of the reactants apart. It's negative where the saddle lies below the gas's level.", "eV": {"r²SCAN+rVV10": 1.07, "HSE06-D3(BJ)": 1.35, "rev-vdW-DF2": 1.05, "RPBE": 2.09, "ωB97M-V": 1.44, "r²SCAN+rVV10 in VASP": 1.05}, "agreement": "The slab's 4 methods with dispersion agree on the sign, and span 0.39 eV, or 36% of r²SCAN+rVV10's value. RPBE, without dispersion, has the same sign as r²SCAN+rVV10.", "zero_point_term_to_add_eV": {"r²SCAN+rVV10": 0.03}}, {"quantity": "reverse barrier", "definition": "The energy of the saddle less that of the path's end.", "eV": {"r²SCAN+rVV10": 0.95, "HSE06-D3(BJ)": 1.01, "rev-vdW-DF2": 0.82, "RPBE": 0.9, "ωB97M-V": 1.26, "r²SCAN+rVV10 in VASP": 0.93}, "agreement": "The slab's 4 methods with dispersion span 0.44 eV, or 46% of r²SCAN+rVV10's value.", "zero_point_term_to_add_eV": {"r²SCAN+rVV10": -0.05}}, {"quantity": "adsorption energy", "definition": "The energy of the adsorbed complex less that of the reactants apart. It's negative where the gas binds, before it reacts. Only places near the reacting sites were searched.", "eV": {"r²SCAN+rVV10": -1.02, "HSE06-D3(BJ)": -0.92, "rev-vdW-DF2": -0.89, "RPBE": -0.14, "ωB97M-V": -0.97, "r²SCAN+rVV10 in VASP": -1.04}, "agreement": "The slab's 4 methods with dispersion agree on the sign, and span 0.13 eV, or 13% of r²SCAN+rVV10's value. RPBE, without dispersion, has the same sign as r²SCAN+rVV10.", "zero_point_term_to_add_eV": {"r²SCAN+rVV10": 0.18}}, {"quantity": "reaction energy", "definition": "The energy of the products apart less that of the reactants apart. It's negative where the step releases energy. The surface after was relaxed from this path's end, and may not be in its lowest form.", "eV": {"r²SCAN+rVV10": 0.68, "HSE06-D3(BJ)": 0.85, "rev-vdW-DF2": 0.71, "RPBE": 1.2, "ωB97M-V": 0.75, "r²SCAN+rVV10 in VASP": 0.69}, "agreement": "The slab's 4 methods with dispersion agree on the sign, and span 0.17 eV, or 25% of r²SCAN+rVV10's value. RPBE, without dispersion, has the same sign as r²SCAN+rVV10.", "zero_point_term_to_add_eV": {"r²SCAN+rVV10": -0.01}}, {"quantity": "reaction energy to the lowest product found", "definition": "The same equation's energy, to the lowest product of a separate search over sites and conformers, which a learned potential proposed and DFT relaxed. No path to that product was calculated. This case's series take this value. Its route or site: by a relay. In it Ge41 is bonded to H89, Ge36, Ge33 and Ge56; Ge49 is bonded to O85, S73, Ge52 and Ge42; O85 is bonded to H87 and Ge49; H89 is bonded to Ge41.", "eV": {"r²SCAN+rVV10": 0.49, "HSE06-D3(BJ)": 0.67, "rev-vdW-DF2": 0.56, "RPBE": 1.08, "ωB97M-V": 0.52, "r²SCAN+rVV10 in VASP": 0.5}, "agreement": "The slab's 4 methods with dispersion agree on the sign, and span 0.18 eV, or 37% of r²SCAN+rVV10's value. RPBE, without dispersion, has the same sign as r²SCAN+rVV10."}, {"quantity": "reaction energy before anything leaves", "definition": "The energy of the path's end less that of the reactants apart.", "eV": {"r²SCAN+rVV10": 0.11, "HSE06-D3(BJ)": 0.34, "rev-vdW-DF2": 0.23, "RPBE": 1.19, "ωB97M-V": 0.19, "r²SCAN+rVV10 in VASP": 0.12}, "agreement": "The slab's 4 methods with dispersion agree on the sign, and span 0.23 eV, or 209% of r²SCAN+rVV10's value. RPBE, without dispersion, has the same sign as r²SCAN+rVV10.", "zero_point_term_to_add_eV": {"r²SCAN+rVV10": 0.08}}, {"quantity": "desorption energy of what leaves", "definition": "The energy of the products apart less that of the path's end. It includes the surface's relaxation afterwards, and no barrier to it was searched for. In r²SCAN+rVV10 its surface after the step lies 0.19 eV above the lowest product found, so a better way to the gas may need up to that much less.", "eV": {"r²SCAN+rVV10": 0.56, "HSE06-D3(BJ)": 0.52, "rev-vdW-DF2": 0.49, "RPBE": 0.01, "ωB97M-V": 0.56, "r²SCAN+rVV10 in VASP": 0.57}, "agreement": "The slab's 4 methods with dispersion agree on the sign, and span 0.07 eV, or 13% of r²SCAN+rVV10's value.", "zero_point_term_to_add_eV": {"r²SCAN+rVV10": -0.1}}], "rate_constants": {"about": "log₁₀ of rates in s⁻¹ over one saddle at one site, by harmonic transition-state theory. Each takes its method's energies, and r²SCAN+rVV10's quantum vibrations of the atoms that the zero-point terms cover, with those under 50 cm⁻¹ raised to that. The spread is that of the methods with dispersion. It isn't the whole error, since tunnelling, other paths, anharmonic motion and the other atoms' entropy are left out. None is given where a barrier is too low for the theory, or from a molecule that the method binds by under 3kT. They haven't been checked against measurements, and aren't rates of growth or etching.", "tables": [{"of": "From the adsorbed complex over the saddle. The molecule can desorb instead, so this doesn't rank gases by how readily they react.", "rates": [{"celsius": 25, "log10_per_second": {"r²SCAN+rVV10": -20.9, "HSE06-D3(BJ)": -24.0, "rev-vdW-DF2": -18.4, "RPBE": null, "ωB97M-V": -26.4}, "spread_in_decades": 8.0}, {"celsius": 250, "log10_per_second": {"r²SCAN+rVV10": -7.1, "HSE06-D3(BJ)": -8.9, "rev-vdW-DF2": -5.6, "RPBE": null, "ωB97M-V": -10.2}, "spread_in_decades": 4.6}, {"celsius": 600, "log10_per_second": {"r²SCAN+rVV10": 0.2, "HSE06-D3(BJ)": -0.8, "rev-vdW-DF2": 1.1, "RPBE": null, "ωB97M-V": -1.6}, "spread_in_decades": 2.7}]}, {"of": "Backwards from the path's end over the saddle. The molecule can desorb instead, so this doesn't rank gases by how readily they react.", "rates": [{"celsius": 25, "log10_per_second": {"r²SCAN+rVV10": -2.8, "HSE06-D3(BJ)": -3.9, "rev-vdW-DF2": -0.6, "RPBE": null, "ωB97M-V": -8.0}, "spread_in_decades": 7.4}, {"celsius": 250, "log10_per_second": {"r²SCAN+rVV10": 3.7, "HSE06-D3(BJ)": 3.1, "rev-vdW-DF2": 4.9, "RPBE": null, "ωB97M-V": 0.7}, "spread_in_decades": 4.2}, {"celsius": 600, "log10_per_second": {"r²SCAN+rVV10": 7.1, "HSE06-D3(BJ)": 6.7, "rev-vdW-DF2": 7.8, "RPBE": null, "ωB97M-V": 5.3}, "spread_in_decades": 2.5}]}]}, "states": {"about": "All of these are r²SCAN+rVV10's, unless a key names another method. An atom's number is its place in the cell, and a bonded neighbour is any atom within about 1.3 times the sum of the covalent radii, which at a saddle can be a mere contact. Energies count from the surface before the step, with any arriving gas far away. An imaginary wavenumber is from DFT's curvature along a direction that the optimiser's model gave, so its size is a lower limit. Stiff vibrations are the harmonic ones above 1300 cm⁻¹, of the atoms around the reacting bonds alone. Bader's charges are left out where their basins were doubtful, and on a slab with covalent bonds between like atoms, where their signs can mislead. Löwdin's are on another scale, and are too positive by the electrons that their orbitals miss, as their mean shows. A slab's gap and edges are those of the whole thin slab at its k-points, surface states and underside included, so they aren't the material's own. Those points omit Γ, so they can overstate even the slab's gap, and serve only to compare states. Where a molecule has no bound empty level, its LUMO is a state of its box. The dipole is the whole cell's, and is positive where its positive end is on top.", "in_order": [{"state": "the surface before the step", "is": "a minimum", "lengths_Å": {"Ge49–Ge41": 2.46}, "stiff_vibrations_per_cm": [2068, 2658], "bonded_neighbours_Å": {"Ge41": "Ge36 2.45, Ge56 2.45, Ge49 2.46, Ge33 2.47", "Ge49": "S73 2.26, Ge42 2.45, Ge41 2.46, Ge52 2.50"}, "loewdin_charges_e": {"Ge41": -0.02, "Ge49": 0.19, "mean of all atoms": 0.03}, "gap_eV": {"r²SCAN+rVV10": 1.38, "HSE06-D3(BJ)": 1.78}, "band_edges_from_the_vacuum_eV": {"r²SCAN+rVV10": {"highest_filled": -5.39, "lowest_empty": -4.02}, "HSE06-D3(BJ)": {"highest_filled": -5.61, "lowest_empty": -3.83}}, "dipole_e_Å": -0.36}, {"state": "the first arriving gas", "is": "a molecule of H₂O", "lengths_Å": {"O85–H86": 0.96}, "stiff_vibrations_per_cm": [1642, 3811, 3913], "bonded_neighbours_Å": {"O85": "H86 0.96, H87 0.96", "H86": "O85 0.96"}, "loewdin_charges_e": {"O85": -0.73, "H86": 0.43, "mean of all atoms": 0.04}, "homo_lumo_gap_eV": {"r²SCAN+rVV10": 7.22, "HSE06-D3(BJ)": 7.97}}, {"state": "the second arriving gas", "is": "a molecule of H₂O", "lengths_Å": {"O88–H89": 0.96}, "stiff_vibrations_per_cm": [1642, 3811, 3913], "bonded_neighbours_Å": {"O88": "H89 0.96, H90 0.96", "H89": "O88 0.96"}, "loewdin_charges_e": {"O88": -0.73, "H89": 0.43, "mean of all atoms": 0.04}, "homo_lumo_gap_eV": {"r²SCAN+rVV10": 7.22, "HSE06-D3(BJ)": 7.97}}, {"state": "the adsorbed complex", "is": "a minimum off the path, the lowest that was found with the gas whole, which may lie at another site", "energy_eV": -1.02, "lengths_Å": {"O88–H86": 2.02, "O85–H86": 0.97, "O88–H89": 0.97, "O85–H84": 2.01, "H87–S73": 2.43}, "stiff_vibrations_per_cm": [1635, 1656, 2069, 2661, 3601, 3654, 3687, 3732], "bonded_neighbours_Å": {"S73": "H74 1.35, Ge49 2.28", "H84": "S83 1.36", "O85": "H87 0.97, H86 0.97", "H86": "O85 0.97", "H87": "O85 0.97", "O88": "H90 0.97, H89 0.97", "H89": "O88 0.97"}, "loewdin_charges_e": {"S73": -0.21, "H84": 0.18, "O85": -0.71, "H86": 0.41, "H87": 0.39, "O88": -0.72, "H89": 0.4, "mean of all atoms": 0.03}, "gap_eV": {"r²SCAN+rVV10": 1.38, "HSE06-D3(BJ)": 1.79}, "dipole_e_Å": -0.31}, {"state": "the path's start", "is": "a minimum", "energy_eV": -0.8, "lengths_Å": {"Ge49–O85": 2.93, "O88–H86": 1.71, "Ge41–H89": 4.55, "O85–H86": 0.99, "O88–H89": 0.96, "Ge49–Ge41": 2.46}}, {"state": "the saddle", "is": "a saddle", "energy_eV": 1.07, "lengths_Å": {"Ge49–O85": 1.85, "O88–H86": 1.03, "Ge41–H89": 1.76, "O85–H86": 1.49, "O88–H89": 1.29, "Ge49–Ge41": 3.49}, "angles_deg": {"H86–O85–Ge49": 118, "Ge41–Ge49–O85": 73, "O85–H86–O88": 156, "H89–O88–H86": 89, "O88–H89–Ge41": 159, "Ge49–Ge41–H89": 61}, "imaginary_wavenumber_per_cm": 917, "stiff_vibrations_per_cm": [1410, 1640, 2023, 2460, 2654, 3569, 3724], "bonded_neighbours_Å": {"Ge41": "H89 1.76, Ge36 2.45, Ge56 2.45, Ge33 2.46", "Ge49": "O85 1.85, S73 2.28, Ge52 2.46, Ge42 2.57", "O85": "H87 0.97, Ge49 1.85", "H86": "O88 1.03", "O88": "H90 0.98, H86 1.03", "H89": "Ge41 1.76"}, "loewdin_charges_e": {"Ge41": -0.18, "Ge49": 0.56, "O85": -0.7, "H86": 0.4, "O88": -0.58, "H89": 0.2, "mean of all atoms": 0.03}, "gap_eV": {"r²SCAN+rVV10": 1.22, "HSE06-D3(BJ)": 1.61}, "dipole_e_Å": -0.16}, {"state": "the path's end", "is": "a minimum", "energy_eV": 0.11, "lengths_Å": {"Ge49–O85": 1.82, "O88–H86": 0.98, "Ge41–H89": 1.53, "O85–H86": 1.79, "O88–H89": 2.99, "Ge49–Ge41": 3.67}, "stiff_vibrations_per_cm": [1664, 2025, 2070, 2473, 3501, 3737, 3754], "bonded_neighbours_Å": {"Ge41": "H89 1.53, Ge33 2.43, Ge36 2.43, Ge56 2.44", "Ge49": "O85 1.82, S73 2.26, Ge52 2.48, Ge42 2.56", "O85": "H87 0.97, Ge49 1.82", "H86": "O88 0.98", "O88": "H90 0.97, H86 0.98", "H89": "Ge41 1.53"}, "loewdin_charges_e": {"Ge41": 0.11, "Ge49": 0.6, "O85": -0.72, "H86": 0.39, "O88": -0.73, "H89": -0.06, "mean of all atoms": 0.03}, "gap_eV": {"r²SCAN+rVV10": 1.36, "HSE06-D3(BJ)": 1.76}, "dipole_e_Å": -0.27}, {"state": "the surface after the step", "is": "a minimum", "lengths_Å": {"Ge49–O85": 1.8, "Ge41–H89": 1.53, "Ge49–Ge41": 3.63}, "stiff_vibrations_per_cm": [2027, 2079, 2498, 3767], "bonded_neighbours_Å": {"Ge41": "H89 1.53, Ge36 2.42, Ge33 2.43, Ge56 2.44", "Ge49": "O85 1.80, S73 2.26, Ge52 2.48, Ge42 2.56", "O85": "H87 0.97, Ge49 1.80", "H89": "Ge41 1.53"}, "loewdin_charges_e": {"Ge41": 0.11, "Ge49": 0.63, "O85": -0.72, "H89": -0.05, "mean of all atoms": 0.03}, "gap_eV": {"r²SCAN+rVV10": 1.38, "HSE06-D3(BJ)": 1.78}, "band_edges_from_the_vacuum_eV": {"r²SCAN+rVV10": {"highest_filled": -5.36, "lowest_empty": -3.98}, "HSE06-D3(BJ)": {"highest_filled": -5.58, "lowest_empty": -3.8}}, "dipole_e_Å": -0.32}, {"state": "the leaving gas", "is": "a molecule of H₂O", "lengths_Å": {"O88–H86": 0.96}, "stiff_vibrations_per_cm": [1642, 3810, 3913], "bonded_neighbours_Å": {"H86": "O88 0.96", "O88": "H90 0.96, H86 0.96"}, "loewdin_charges_e": {"H86": 0.43, "O88": -0.73, "mean of all atoms": 0.04}, "homo_lumo_gap_eV": {"r²SCAN+rVV10": 7.22, "HSE06-D3(BJ)": 7.97}}]}, "structures": {"about": "Positions in Å of the reacting groups and the atoms that hold them, with the vacuum along +z. The minima and saddles are r²SCAN+rVV10's. The slab is periodic in its plane, so two bonded atoms may be printed a cell apart.", "the path's start": "Ge33 2.84 5.67 12.76; Ge36 5.65 2.83 12.47; Ge41 4.34 4.17 14.06; Ge42 7.14 6.96 14.02; Ge49 6.27 5.05 15.32; Ge52 8.02 3.28 15.21; Ge56 3.38 2.27 15.26; S73 5.96 5.29 17.53; O85 4.55 7.34 15.95; H86 3.86 6.87 16.46; H87 5.06 7.84 16.60; O88 2.63 6.01 17.29; H89 1.69 6.18 17.15; H90 2.69 5.04 17.38", "the saddle": "Ge33 2.78 5.59 12.64; Ge36 5.69 2.91 12.51; Ge41 4.35 4.30 14.02; Ge42 7.20 6.93 14.20; Ge49 7.07 5.13 16.03; Ge52 8.23 3.08 15.30; Ge56 3.35 2.37 15.15; S73 8.53 5.44 17.75; O85 5.62 4.88 17.16; H86 4.39 5.67 16.90; H87 6.00 4.90 18.05; O88 3.62 6.05 16.34; H89 4.13 5.47 15.30; H90 2.86 5.47 16.56", "the path's end": "Ge33 2.74 5.67 12.65; Ge36 5.66 2.84 12.44; Ge41 4.20 4.15 13.87; Ge42 7.21 6.98 14.18; Ge49 6.97 5.22 16.02; Ge52 8.16 3.16 15.31; Ge56 3.38 2.32 15.26; S73 8.30 5.51 17.83; O85 5.37 5.03 16.87; H86 3.77 5.71 16.49; H87 5.57 5.06 17.82; O88 2.84 5.92 16.26; H89 5.17 5.12 14.56; H90 2.34 5.21 16.67"}, "run_times": ["search for the step's paths with the learned potential PET-MAD and D3(BJ) (90 atoms): 2,648 s on 16 vCPUs (Intel Xeon).", "starts for a second search with the learned potential PET-MAD and D3(BJ) (90 atoms): 212 s on 8 vCPUs (Intel Xeon).", "searches for saddles and their ends with a learned potential, and not DFT (90 atoms): 248 s on one shared H100.", "single points on a second search's paths with the learned potential PET-MAD and D3(BJ) (90 atoms): 86 s on 4 vCPUs (AMD EPYC).", "r²SCAN+rVV10 relaxation in our DFT code, with the learned potential PET-MAD choosing the steps, 13 runs (84 to 90 atoms): 70 to 366 s each on 16 vCPUs (AMD EPYC, Intel Xeon).", "r²SCAN+rVV10 single point in our DFT code, with a search for lower electronic states, 16 runs (84 to 90 atoms): 121 to 394 s each on 16 vCPUs (AMD EPYC, Intel Xeon, Intel Xeon Platinum 8488C).", "r²SCAN+rVV10 relaxation of a molecule in our DFT code, with the learned potential PET-MAD choosing the steps, 2 runs (3 atoms): 9 to 12 s each on 8 vCPUs (AMD EPYC).", "r²SCAN+rVV10 single point of a molecule in our DFT code, with a search for lower electronic states, 2 runs (3 atoms): 13 to 14 s each on 8 vCPUs (AMD EPYC).", "r²SCAN+rVV10 search for saddles and their ends in our DFT code, with the learned potential PET-MAD choosing the steps (90 atoms): 1,686 s on 16 vCPUs (AMD EPYC).", "search for the lowest product with the learned potential PET-MAD and D3(BJ), 2 runs (87 to 90 atoms): 360 to 426 s each on 16 vCPUs (AMD EPYC).", "first guesses at the step's saddles with the learned potential PET-MAD and D3(BJ) (87 atoms): 220 s on 16 vCPUs (Intel Xeon).", "relaxations with a learned potential, and not DFT (87 atoms): 45 s on one shared H100.", "checks of the proposed structures with the learned potential PET-MAD and D3(BJ) (87 atoms): 19 s on 8 vCPUs (Intel Xeon).", "rev-vdW-DF2 single point in our DFT code, with a search for lower electronic states, 2 runs (84 to 87 atoms): 112 to 162 s each on 16 vCPUs (Intel Xeon).", "RPBE single point in our DFT code, with a search for lower electronic states, 2 runs (84 to 87 atoms): 169 to 188 s each on 16 vCPUs (Intel Xeon).", "HSE06-D3(BJ) single point in our DFT code, with a search for lower electronic states, 2 runs (84 to 87 atoms): 24 to 26 s each on one H100.", "ωB97M-V single point in our DFT code, with a search for lower electronic states, 2 runs (84 to 87 atoms): 59 to 60 s each on one H100.", "rev-vdW-DF2 single point of a molecule in our DFT code, with a search for lower electronic states, 2 runs (3 atoms): 9 to 15 s each on 8 vCPUs (AMD EPYC, AMD EPYC 9755).", "RPBE single point of a molecule in our DFT code, with a search for lower electronic states, 2 runs (3 atoms): 6 to 10 s each on 8 vCPUs (AMD EPYC).", "HSE06-D3(BJ) single point of a molecule in our DFT code, with a search for lower electronic states, 2 runs (3 atoms): 11 to 13 s each on 8 vCPUs (AMD EPYC, AMD EPYC 9755).", "ωB97M-V single point of a molecule in our DFT code, with a search for lower electronic states, 2 runs (3 atoms): 30 to 69 s each on 8 vCPUs (AMD EPYC, AMD EPYC 9755).", "rev-vdW-DF2 single points on 4 structures in our DFT code, with a search for lower electronic states (90 atoms): 529 s on 16 vCPUs (Intel Xeon 6975P-C).", "RPBE single points on 4 structures in our DFT code, with a search for lower electronic states (90 atoms): 297 s on 16 vCPUs (AMD EPYC).", "HSE06-D3(BJ) single points on 4 structures in our DFT code, with a search for lower electronic states (90 atoms): 108 s on one H100.", "ωB97M-V single points on 4 structures in our DFT code, with a search for lower electronic states (90 atoms): 235 s on one H100.", "r²SCAN+rVV10 force constants by finite differences in our DFT code, 5 runs (84 to 90 atoms): 886 to 3,458 s each on 16 vCPUs (AMD EPYC, Intel Xeon).", "r²SCAN+rVV10 force constants by finite differences in our DFT code, 2 runs (3 atoms): 32 to 55 s each on 8 vCPUs (AMD EPYC, AMD EPYC 9755)."]}